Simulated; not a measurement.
{"material": "amorphous Hf₈₆La₁₄ oxide", "nominal_atomic_percent": {"Hf": 29.35, "La": 4.78, "O": 65.87}, "how_its_cells_were_made": "The learned potential PET-MAD-S 1.6 cooled 6 melts of about 99 atoms (starting temperature 4300 to 4500 K) at 95 to 98 K/ps, with its pressure corrected to DFT's, to 45% of their starting temperature, and then to 300 K in a few ps. VASP, in r²SCAN+rVV10 without spin, then relaxed each glass's atoms and volume at 0 K. Springs kept the hot anions from pairing. So fast a quench leaves more disorder than a real glass has, and the composition may really crystallise or unmix.", "cell": "Number 4 of 6. One cell's values scatter about the glass's.", "atoms_in_the_cell": {"Hf": 29, "La": 4, "O": 64}, "structure": {"method": "A learned potential's quench, last relaxed in r²SCAN+rVV10 by our DFT code.", "cubic_cell_side_angstrom": 10.876, "positions_angstrom": {"Hf": [[9.78, 0.18, 8.04], [1.17, 4.74, 0.59], [9.49, 7.84, 8.78], [0.35, 6.33, 3.99], [5.12, 10.35, 0.01], [8.51, 7.59, 5.2], [3.69, 5.97, 10.31], [0.66, 9.19, 5.85], [4.29, 4.98, 7.04], [1.68, 2.43, 2.92], [10.26, 2.03, 0.46], [8.28, 9.61, 0.43], [3.63, 7.95, 6.02], [0.22, 7.84, 0.89], [2.46, 9.44, 2.68], [1.11, 5.12, 7.66], [6.67, 6.93, 0.04], [8.78, 4.76, 9.48], [6.91, 2.24, 7.4], [4.46, 1.46, 4.26], [10.08, 3.59, 5.43], [10.03, 10.63, 3.26], [7.38, 10.73, 5.14], [8.74, 5.17, 2.19], [1.62, 1.98, 6.69], [6.66, 4.4, 4.9], [6.26, 8.04, 8.05], [4.26, 0.21, 7.41], [5.79, 9.03, 2.85]], "La": [[1.64, 9.94, 9.4], [7.02, 1.9, 1.89], [3.62, 2.65, 9.93], [3.88, 5.3, 2.84]], "O": [[9.38, 9.77, 5.06], [2.66, 3.76, 7.02], [7.89, 5.8, 5.64], [5.2, 9.35, 6.9], [5.41, 1.44, 8.53], [7.61, 6.57, 8.98], [9.03, 7.7, 10.8], [1.53, 9.58, 0.91], [5.21, 6.84, 6.89], [3.38, 4.34, 0.69], [8.75, 0.71, 0.6], [10.51, 5.91, 1.27], [8.15, 3.07, 5.76], [0.95, 10.05, 4.02], [6.66, 10.39, 1.41], [3.95, 10.11, 9.3], [3.44, 3.07, 3.6], [5.78, 3.69, 6.69], [3.25, 1.11, 5.82], [8.95, 3.2, 1.6], [0.54, 5.15, 5.68], [6.6, 9.08, 10.02], [6.99, 8.8, 4.5], [1.4, 2.66, 0.84], [10.44, 7.49, 5.66], [2.55, 1.18, 8.32], [9.79, 9.31, 1.82], [0.46, 7.99, 9.77], [8.32, 0.79, 3.67], [0.7, 2.39, 4.75], [0.36, 0.41, 6.64], [10.79, 0.99, 9.57], [5.04, 7.25, 9.55], [1.9, 7.61, 5.1], [4.75, 5.27, 4.98], [5.79, 0.96, 6.0], [9.34, 6.92, 3.42], [4.08, 8.45, 3.93], [6.95, 5.04, 3.0], [1.26, 7.69, 2.71], [4.99, 1.38, 0.47], [10.35, 3.9, 10.39], [2.91, 0.63, 3.01], [10.66, 9.22, 7.72], [7.77, 5.22, 0.3], [2.55, 9.44, 6.87], [4.58, 4.61, 9.02], [1.91, 4.78, 9.51], [5.04, 6.24, 0.98], [2.07, 6.65, 0.46], [9.93, 4.51, 3.7], [8.12, 0.6, 7.0], [8.08, 8.31, 7.16], [8.96, 9.82, 9.39], [5.74, 10.87, 3.67], [1.53, 4.65, 2.74], [8.0, 3.12, 8.82], [0.07, 3.24, 7.31], [6.01, 2.7, 3.86], [2.71, 6.41, 7.32], [0.02, 1.26, 2.31], [4.22, 9.35, 1.47], [7.08, 7.98, 1.68], [10.16, 5.87, 8.37]]}}, "density": {"method": "The volume that VASP's r²SCAN+rVV10 gave after the learned potential's quench.", "known_error": "It was 4% from the measured density (root mean square) in 45 oxide glasses and dense films.", "g_per_cm3": 8.72}, "thermal_conductivity": {"method": "Calculated by the harmonic theory of Allen and Feldman, in r²SCAN+rVV10 without spin, by our plane-wave PAW DFT code. That relaxed the cell's atoms again at its volume, to 0.003 eV/Å, and found its force constants by perturbation theory, at 500 eV and Γ. They were interpolated to 4×4×4 wavevectors, with the long-ranged forces of the Born charges. A mode's diffusivity sums its couplings to the others by the heat flux, and we gave that sum's delta function a Gaussian's standard deviation of 1.1 meV, which is four spacings of the lower half of the modes. The modes have Bose–Einstein statistics, and the structure is frozen at every temperature. Anharmonicity, the long free paths of sound waves, any electrons' heat and a film's interfaces are left out.", "known_error": "It usually reads low, and it failed its check on films. For about 55 bulk oxide glasses at room temperature, it gave a median 0.8 of the measured value, and 0.65 to 1.1 for eight in ten. About a quarter of those were measured as diffusivities, which we multiplied by our own heat capacities. For 19 oxide and nitride films the median was 0.8 too, but that range was 0.5 to 1.6, and it predicted the changes between one laboratory's films no better than assuming none. In–Zn and In–Ga–Zn oxides read 0.45 to 0.75, and no oxide of Hf or Zr could be checked. Other temperatures are nearly unchecked, and the cold values can be much lower still, as Si₃N₄'s was at 100 K.", "at_300_k_w_per_m_k": 0.789, "along_x_y_and_z_at_300_k_w_per_m_k": [0.823, 0.768, 0.777], "by_temperature_w_per_m_k": {"100 K": 0.403, "150 K": 0.546, "200 K": 0.654, "250 K": 0.733, "300 K": 0.789, "400 K": 0.86, "500 K": 0.899, "600 K": 0.922}}, "dielectric_response": {"method": "Perturbation theory in r²SCAN+rVV10 by our DFT code, on a shifted 2×2×2 mesh, with the ions' part from the harmonic modes at Γ. One soft mode can dominate that part in a cell.", "known_error": "These weren't themselves checked against measurements. In 356 oxide cells both constants were a median 2% above those of a method in VASP, whose static constant erred by about 25% against measured oxides. That one was 1.6 to 1.8 times too high for five of nine films with much La or Zr, and only 0.4 to 0.6 of the four highest measured constants, those of Nb₂O₅, SrTa₂O₆, LaLuO₃ and a bismuth borate.", "electronic_dielectric_constant": 4.21, "static_dielectric_constant": 17.3, "mean_born_charges_e": {"Hf": 4.92, "La": 4.24, "O": -2.49}}, "run_times": ["r²SCAN+rVV10 relaxation, perturbation theory with a field and Allen–Feldman sums in our DFT code (97 atoms): 531 s on 16 vCPUs (AMD EPYC)."]}